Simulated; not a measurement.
{"property": "binding energies and charge levels of a defect pair", "host": "wurtzite ZnO", "formula": "ZnO", "space_group": "P6_3mc", "defect": "Ag on a site of Zn next to an interstitial H", "symbol": "Ag_Zn–H_i", "method": "The defects' values and the gaps are calculated by DFT, and not measured. The main ones are the hybrid HSE06's, with PBE0's and r²SCAN's beside them where those were obtained. The program is the DFT code, a plane-wave PAW code, at 420 eV, with one mean-value k-point in each supercell. In every functional the cell is held at r²SCAN's lattice, and the host's sites and the distances between them are r²SCAN's. At each charge r²SCAN relaxed many starts in the small cell (sites, bonds made or broken, spins and random moves), and the best of those in the main cell. HSE06 then relaxed the best few at the charges that might be stable, with further starts where a carrier might settle on one atom. PBE0, whose gap is wider, relaxed HSE06's lowest states again. Charged cells have Kumagai and Oba's correction (Phys. Rev. B 89, 195205), by our own code, with the static permittivity. Band edges are the perfect crystal's in the same functional, a hybrid's from a coarse mesh plus r²SCAN's change to a fine one, and they aren't shifted to the measured gap. As a check of the size, r²SCAN's lowest structures were relaxed again in the large cell. There is no spin–orbit coupling, dispersion term or vibrational energy. Each run's spin is collinear and fixed. Open shells with no net spin were tried only on dangling bonds in a covalent crystal, or where some moments had turned over by themselves. Holes on separate anions were mostly tried only with parallel spins, so their net spin is undecided.", "known_error": "Against 60 measured levels of pairs, most of them in Si and none a deep one in an oxide, this method's HSE06 missed by 0.09 eV on average and by at most 0.42, so close levels or spins may be in the wrong order, and 14 of the 60 came out metastable or at or beyond a band's edge. Against 18 measured binding energies HSE06 missed by 0.21 eV on average and by at most 0.74, nearly always binding too strongly. Other functionals' values weren't checked against measurements. Levels in wide-gap oxides and nitrides are probably less sure, since they move with the share of exact exchange. The large cell moved about 95% of r²SCAN's levels and bindings by 0.09 eV or less, though it tends to move a layered host's further. Searching 61 defects again, with three times the random moves, found a lower state in HSE06 for 5 of them, by 0.2 to 0.5 eV, and at 7 of 183 stable charges.", "definitions": "The two parts are nearest neighbours of their kinds of site, and an interstitial lies beside its partner or on an atom beside it. A binding energy is the separate parts' energy less the pair's, so it's positive where they attract. At a fixed charge the parts share it in the cheapest way that their counted states allow, which may leave a hole (h⁺) or an electron (e⁻) to the crystal. At a given Fermi level each has its own stable charge, and electrons come and go at that level. A neutral defect is the lowest of its neutral state and its charged ones with their carriers given to the crystal, at the band's edge or self-trapped. Each charge has the lowest sites, shape and spin that were found for it, so a level may join states on unlike sites. Levels are thermodynamic. Stable charges, structures and unlabelled values are HSE06's. A level at or just beyond an edge is of a localised state, and may lie inside the real gap, above all where HSE06's is too narrow. Another functional's values are for the same charges, from its own valence band, and may lie outside its own gap. They're left out where no such state was obtained in it, or its lowest isn't counted. A state isn't counted if a carrier has over 30% of its weight spread on the far half of the atoms, so shallow, hydrogen-like levels are missing, and such a donor or acceptor shows as charged across the gap. Nor is one in which the host breaks down at an extreme charge, by joining its anions with more holes than the parts bring or by further atoms leaving their sites, though most that have a milder charge's shape do count, as do most pairs with v_O at +2. Such states weren't searched in full. A state's energy is its cell's less the perfect cell's, with its electrons exchanged at the valence band's top and no reservoir for its atoms. Its nearest atoms are in Å from its middle. An atom's moment is the spin in its share of the cell, which can be a neighbour's dangling bond's. A small v is a vacancy.", "notes_with_values_in_HSE06_unless_they_name_another_method": [], "band_gap_eV": {"HSE06": 2.53, "PBE0": 3.21, "r2SCAN": 1.24}, "binding_energies": {"at_fixed_charge": [{"reaction": "Ag_Zn(0) + H_i(+1) → Ag_Zn–H_i(+1)", "binding_eV": {"HSE06": 0.64, "PBE0": 0.63, "r2SCAN": 0.66, "r2SCAN_in_the_large_cell": 0.68}}, {"reaction": "Ag_Zn(-1) + H_i(+1) → Ag_Zn–H_i(0)", "binding_eV": {"HSE06": 1.19, "PBE0": 1.19, "r2SCAN": 1.18, "r2SCAN_in_the_large_cell": 1.19}}], "by_fermi_level_in_HSE06": [{"fermi_level": "the valence band's top", "reaction": "Ag_Zn(+1) + H_i(+1) + e⁻ → Ag_Zn–H_i(+1)", "binding_eV": {"HSE06": 0.36}}, {"fermi_level": "mid-gap", "reaction": "Ag_Zn(-1) + H_i(+1) → Ag_Zn–H_i(0)", "binding_eV": {"HSE06": 1.19}}, {"fermi_level": "the conduction band's bottom", "reaction": "Ag_Zn(-1) + H_i(+1) → Ag_Zn–H_i(0)", "binding_eV": {"HSE06": 1.19}}], "between_neutral_defects_in_HSE06": {"binding_eV": {"HSE06": 2.58}, "with_their_carriers_in_the_crystal": ["H_i(+1)"]}}, "stable_charges_in_HSE06": [1, 0], "charge_transition_levels": [{"transition": "(+1/0)", "above_valence_band_eV": {"HSE06": 0.59, "PBE0": 0.94, "r2SCAN": -0.02, "r2SCAN_in_the_large_cell": -0.02}, "below_conduction_band_in_HSE06_eV": 1.94}], "parts_alone": {"Ag_Zn": {"stable_charges_in_HSE06": [1, 0, -1], "charge_transition_levels": [{"transition": "(+1/0)", "above_valence_band_eV": {"HSE06": 0.28, "PBE0": 0.62, "r2SCAN": -0.09, "r2SCAN_in_the_large_cell": -0.07}, "below_conduction_band_in_HSE06_eV": 2.25}, {"transition": "(0/-1)", "above_valence_band_eV": {"HSE06": 1.14, "PBE0": 1.5, "r2SCAN": 0.49, "r2SCAN_in_the_large_cell": 0.5}, "below_conduction_band_in_HSE06_eV": 1.39}]}, "H_i": {"stable_charges_in_HSE06": [1], "charge_transition_levels": []}}, "states": [{"method": "HSE06", "charge": 2, "stable_for_fermi_levels_eV": null, "net_spin_μB": 0, "structure": "One Ag lies 0.87 Å from a 4-fold site of Zn, with 3 O at 1.94 to 2.14 Å and 1 H at 2.15 Å. One H lies between the sites, with 1 O at 0.97 Å. Those two atoms are 2.15 Å apart.", "energy_eV": {"HSE06": -4287.691}, "of_which_Kumagai_Oba_correction_eV": 0.901}, {"method": "HSE06", "charge": 1, "stable_for_fermi_levels_eV": [0.0, 0.59], "net_spin_μB": 1, "structure": "One H lies between the sites, with 1 O at 0.96 Å. One Ag lies 0.77 Å from a 4-fold site of Zn, with 3 O at 2.02 to 2.17 Å and 1 H at 2.05 Å. Those two atoms are 2.05 Å apart. Its largest moments, in μB, are 0.39 on Ag, 0.24 on O, 0.15 on O and 0.14 on O.", "energy_eV": {"HSE06": -4288.32}, "of_which_Kumagai_Oba_correction_eV": 0.289, "nearest_atoms": ["H 0.00 -1.03 -0.03", "Ag 0.00 1.03 0.03", "O 0.00 -1.87 -0.50", "O 1.93 1.33 -0.48", "O -1.93 1.33 -0.49", "O 0.00 0.30 2.07", "Zn 1.75 -2.66 0.19", "Zn -1.75 -2.66 0.19", "Zn 0.00 -1.61 -2.54"], "next_state_found": {"method": "HSE06", "higher_by_eV": {"HSE06": 0.02}, "net_spin_μB": 1, "structure": "One H lies between the sites, with 1 O at 0.96 Å. One Ag lies 0.77 Å from a 4-fold site of Zn, with 3 O at 2.03 to 2.15 Å, 1 H at 2.06 Å and 1 Zn at 2.74 Å. Those two atoms are 2.06 Å apart. Its largest moments, in μB, are 0.37 on Ag, 0.24 on O, 0.15 on O and 0.15 on O."}}, {"method": "HSE06", "charge": 0, "stable_for_fermi_levels_eV": [0.59, 2.53], "net_spin_μB": 0, "structure": "One H lies between the sites, with 1 O at 0.97 Å. One Ag lies 0.70 Å from a 4-fold site of Zn, with 1 H at 1.97 Å and 3 O at 2.17 to 2.19 Å. Those two atoms are 1.97 Å apart.", "energy_eV": {"HSE06": -4287.733}, "of_which_Kumagai_Oba_correction_eV": 0, "nearest_atoms": ["H 0.00 -0.90 -0.39", "Ag 0.00 0.90 0.39", "O 0.00 -1.83 -0.67", "O 0.00 0.27 2.47", "O -1.86 1.36 -0.67", "O 1.86 1.36 -0.67", "Zn 0.00 -1.61 -2.71", "Zn -1.71 -2.60 0.09", "Zn 1.72 -2.60 0.09"], "next_state_found": {"method": "HSE06", "higher_by_eV": {"HSE06": 0.13}, "net_spin_μB": 0, "structure": "One H lies between the sites, with 1 O at 0.97 Å. One Ag lies 0.56 Å from a 4-fold site of Zn, with 1 H at 1.89 Å and 4 O at 2.17 to 2.68 Å. Those two atoms are 1.89 Å apart."}}], "search": {"charges_tried": [-2, -1, 0, 1, 2, 3], "r2SCAN_relaxations_in_the_small_cell": 336, "r2SCAN_relaxations_in_the_main_cell": 37, "HSE06_relaxations": 18}, "host_crystal": {"lattice": "relaxed in r²SCAN", "primitive_cell_Å": ["3.2351 0.0000 0.0000", "-1.6176 2.8017 0.0000", "0.0000 0.0000 5.2112"], "atoms_Å": ["Zn 0.0000 1.8678 5.2096", "Zn 1.6176 0.9339 2.6040", "O 0.0000 1.8678 1.9767", "O 1.6176 0.9339 4.5823"], "static_permittivity_in_r2SCAN_xx_yy_zz": [8.8, 8.8, 9.7], "supercells": {"small": {"atoms": 72, "nearest_image_Å": 10}, "main": {"atoms": 140, "nearest_image_Å": 12.4, "matrix": [[2, 4, -1], [1, -3, -1], [-4, -3, -1]], "k_point": [0.23, -0.23, 0.25]}, "large": {"atoms": 280, "nearest_image_Å": 16}}}, "run_times": ["search of many r²SCAN relaxations, four at a time, in the small cell, 9 runs (72 to 73 atoms): 673 to 1,500 s each on 16 vCPUs (AMD EPYC).", "r²SCAN relaxation, in the main cell, 38 runs: 40 to 244 s each on 8 vCPUs (AMD EPYC, Intel Xeon).", "HSE06 band edges, in the primitive cell (4 atoms): 8 s on 32 vCPUs (AMD EPYC).", "r²SCAN band edges, in the primitive cell, 2 runs (4 atoms): 5 to 10 s each on 32 vCPUs (AMD EPYC).", "HSE06 relaxation, in the main cell, 19 runs: 5 to 32 s each on one H100.", "r²SCAN relaxation, in the large cell: 57 s on 32 vCPUs (AMD EPYC).", "r²SCAN relaxation, in the large cell, 2 runs: 6 to 10 s each on one H100.", "PBE0 relaxation, in the main cell, 3 runs: 5 to 9 s each on one H100.", "PBE0 band edges, in the primitive cell (4 atoms): 7 s on 32 vCPUs (AMD EPYC)."]}